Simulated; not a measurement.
{"formula": "OsO3F2", "space_group": "P2_1/c", "property": "lattice thermal conductivity", "of": {"temperature_K": 600}, "method": {"name": "the phonons' Boltzmann equation with three-phonon, four-phonon and isotope scattering, and wave-like tunnelling between branches, on forces from r²SCAN+rVV10", "program": "The DFT code, phono3py 4.13 and FourPhonon 1.3, with our own scripts for the force constants", "known_error": "In our tests near 300 K, some in PBEsol, crystals that were too anharmonic for this method or had imaginary modes came out at 0.3 to 4 times the measured value."}, "notes": ["The crystal is taken as perfectly ordered, and any mixing of its elements on one kind of site, as in a solid solution, would usually lower the conductivity, and greatly if their masses differ widely.", "Wavevectors q are in the reciprocal axes of the conventional cell.", "The values leave out spin–orbit coupling.", "The remaining notes are on the crystal's structure and ground state.", "The gap in r²SCAN+rVV10 is typically 20 to 30% too narrow, by our tests."], "caution": "Some of these results are doubtful; see the notes after them.", "structure": {"cell": {"a": 5.323, "b": 4.856, "c": 11.942, "beta": 98.97}, "sites": [["Os", "4e", 0.1982, 0.2219, 0.3664], ["O", "4e", 0.2453, 0.096, 0.9878], ["O", "4e", 0.3401, 0.581, 0.9044], ["O", "4e", 0.4033, 0.1305, 0.7903], ["F", "4e", 0.0481, 0.043, 0.2082], ["F", "4e", 0.1305, 0.6069, 0.1134]], "relaxed_in": "r²SCAN+rVV10", "starting_structure": "a calculated one from the Materials Project"}, "values": {"conductivity_W_per_m_K": null}, "ground_state": {"method": "r²SCAN+rVV10", "program": "dft", "energy_above_hull_meV_per_atom": 0, "magnetic_order": "none"}, "notes_on_the_results": {"notes": ["The conductivity isn't settled, since at 600 K the calculated widths of its phonons are on average 9.0% of their frequencies, and we trust this perturbation theory only up to 8%. Without four-phonon scattering, whose calculated rates are unsure once they are so high, the mean width would be 4.9%. The fitted force constants give no imaginary phonon.", "Much of the heat would pass by tunnelling between modes, which this method overestimates in a crystal of weakly bound layers, chains or molecules. The solution itself came to 0.76 W/(m K), as a mean over directions. That and the figures below may be far off, and count as no values. In our tests, crystals that were too anharmonic mostly came out at 0.4 to 0.9 times their measured conductivities, but CuI at 4 times. The force constants were fitted to the forces in 70 randomly displaced supercells, with Born charges found by perturbation theory with r²SCAN.", "By direction, the solution came to 0.54 W/(m K) along a, 1.05 along b and 0.66 along c, and its principal values are 0.53, 0.69 and 1.05. The lowest lies 16° from a. The lowest isn't settled, since much of it is tunnelling between modes, which this method overestimates across weakly bound layers or chains. The middle principal value, 0.69, may be too high, since 51% of it is tunnelling between modes, which this method overestimates across weakly bound chains or molecules.", "The heat capacity is 2.93 MJ/(m³ K). In displacements as large as classical thermal motion's, the cubic forces are 18% of the harmonic ones. The strongest bonds set that figure, which says little of a loosely held atom. Over all the modes, most of which carry little heat, the phonons' widths are on average 9.0% of their frequencies, and would be 4.9% without four-phonon scattering. Four-phonon collisions make 27% of the scattering of those that carry the heat.", "Half of the heat is carried by phonons below 36 cm⁻¹, and nine tenths below 214, in a spectrum that reaches 1033 and whose widest gap runs from 659 to 988. Half is carried by free paths of over 3.8 nm, in modes that hold 1.2% of the heat capacity. Half is carried by phonons that are faster than 1.5 km/s, and half by those that live longer than 2.6 ps. These medians follow whichever modes still carry the heat, so more scattering can raise them.", "By frequency, in steps of 50 cm⁻¹ from zero, the shares of the heat are 72, 14, 2, 1, 1, 3 and 2%, with 5% above 350. By branch, counted from the lowest at each wavevector, the first 6 carry 20, 25, 19, 7, 7 and 3%, and the other 66 together 18%.", "These are the 8 modes with the largest shares of the heat on this mesh of 243 wavevectors, each with its number of equivalent wavevectors, its frequency, speed and lifetime, and their joint share: branch 3 at q = (1/9, 0, 0), ×2, 18 cm⁻¹, 2.7 km/s, 8.5 ps, 2.5%; branch 2 at q = (1/9, 0, 0), ×2, 12 cm⁻¹, 1.9 km/s, 16 ps, 2.5%; branch 3 at q = (0, 1/9, 0), ×2, 22 cm⁻¹, 2.7 km/s, 6.4 ps, 2.3%; branch 1 at q = (0, 1/9, 1/3), ×4, 19 cm⁻¹, 1.7 km/s, 7.5 ps, 2.2%; branch 3 at q = (0, 0, 1/3), ×2, 23 cm⁻¹, 2.2 km/s, 6.4 ps, 2.0%; branch 2 at q = (0, 1/9, 0), ×2, 15 cm⁻¹, 2.0 km/s, 10 ps, 1.9%; branch 3 at q = (1/9, 1/9, 0), ×4, 29 cm⁻¹, 2.6 km/s, 3.4 ps, 1.9%; branch 2 at q = (1/9, 1/9, 0), ×4, 20 cm⁻¹, 1.9 km/s, 6.4 ps, 1.8%. The modes nearest Γ also stand for the longer waves that the mesh misses, so their shares, and those of the lowest frequencies, depend on the mesh. The four-phonon rates are sampled at random, so the lifetime and share of a mode that is scattered mostly that way can be far off.", "It would be 31% higher without four-phonon scattering, the same with one isotope of each element, and 1% lower by relaxation times, which treat every collision as resisting the flow. Tunnelling between modes gives 45% of it, or 0.34 W/(m K), which is left out of the shares of the heat above. Our own correction for the longest sound waves, which phono3py's mesh samples poorly, gives 7% of the conductivity. In grains of 100 nm, whose walls scatter every phonon, it is 0.73 W/(m K), or 96% as much. That includes 0.34 W/(m K) of tunnelling, which was calculated again with the walls' scattering added to the modes' widths. Of the heat in those grains, tunnelling aside, half is carried below 37 cm⁻¹ and nine tenths below 257, and the lowest three branches carry 62%. Tunnelling isn't calculated again for the mean values without four-phonon scattering and with one isotope of each element, but is held at 0.34 W/(m K).", "By the fitted force constants, the lowest optical mode at Γ is 37 cm⁻¹, moving the atoms mostly along b, with 70% of its kinetic energy on Os, 18% on O and 11% on F; and the lowest mode of the waves that double the cell, at q = (0, 0, 1/2), is 24 cm⁻¹, with 69% of its kinetic energy on Os, 17% on O and 14% on F. Under 40 cm⁻¹ the fit can be off by tens of cm⁻¹, and can hide a weak instability. A mode can be low because its atoms are heavy, so these shares needn't show which atom is held most loosely.", "At 600 K its phonons are strongly damped. Heat then also shifts their frequencies, which is left out, and can change the value by a third or more.", "A separate calculation of its harmonic spectrum, by frozen waves, found no imaginary mode at its own wavevectors."]}, "run_times": {"this_property": ["Drawing of randomly displaced supercells: 3 s on 4 vCPUs (AMD EPYC).", "r²SCAN+rVV10 single point, 74 runs: from 6 s (72 atoms, 4 k-points) to 26 s (120 atoms, 2×2×2 k-mesh) on 16 vCPUs (AMD EPYC), summing to 14 min.", "r²SCAN DFPT permittivity and Born charges with their ground state (24 atoms, 50 k-points, further k-points of its own for the field's response): 25 s on 16 vCPUs (AMD EPYC).", "phono3py and FourPhonon, phonon Boltzmann transport with three-phonon scattering and randomly sampled four-phonon processes, after a fit of force constants to given forces (24 atoms, 243 three-phonon q-points): 7.8 min on 16 vCPUs (AMD EPYC).", "Together these used 5.9 vCPU-hours."]}}